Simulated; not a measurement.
{"material": "amorphous BGaO₃ on monolayer MoS₂", "family": "amorphous insulators on monolayer channels", "design": {"channel": "MoS2", "host": "Ga", "guest": "B", "share": 0.5, "nitrogen": 0}, "what": "one periodic stack of amorphous BGaO₃ and monolayer MoS₂, with two interfaces", "formula": "Ga28Mo12B28H8O88S24", "method": "A stack is periodic, with one perfect trigonal prismatic sheet of 12 formula units between the two faces of a film of the insulator. The film was melted and quenched alone by the learned potential PET-MAD, with every mass set to 25 u, and four hydrogens on each face, which extra anions balance (two H₂O in an oxide). Restraints kept it within 21 Å, the anions apart, and each hydrogen on an anion near its face. That potential, with D3's dispersion, laid the sheet on the film and set the stack's height. Then r²SCAN+rVV10 relaxed its atoms for up to about eight steps at Γ, and r²SCAN at one other k-point lined up the sheet and the film's middle by the potentials at their atoms. The insulator's edges are medians over 6 cells of the glass alone, which PET-MAD quenched and r²SCAN relaxed. They are from PBE0 with 1/ε∞ of exact exchange, in one snapshot of PET-MAD's zero-point and 300 K vibrations. The sheet is cut from the 2H crystal, as r²SCAN+rVV10 relaxes that. Its edges are the free sheet's in HSE06, each moved as spin–orbit coupling moves r²SCAN's. The code is our DFT code, but for the crystal, the spin–orbit shifts and the glass's ε∞, which are VASP's.", "check_against_measurements": {"summary": "This method failed its check, against 20 barriers for holes by photoemission on MoS₂ and WS₂ of one or more layers. A change of insulator was 1.31 eV off (root mean square), where 0.5 was allowed and predicting no change gives 1.28. The values were 1.0 eV off, and the worst, one each of TiO₂ and ZnO, 2.5 eV. Three changes of channel on silica were 0.95 eV off, against 0.57. Six conduction edges by internal photoemission were from 0.4 eV too low to 1.4 eV too high. These figures are from before hydrogen was tethered to the anions in the melt. The channel's gap, which the barrier for electrons subtracts, is unchecked, as are the density, the permittivity and the bonds.", "properties": {}}, "caveats": ["The barriers rest on the dipoles of the film's faces, which the potential and the assumed amount of hydrogen set, and the standard errors leave that out. The potential feels no long-range field, and nothing keeps a film unpolarised. So a stack's barriers are for the film's middle, between faces whose own can differ by 2 eV. An insulator that is grown on a sheet may meet it quite differently, and its screening of the sheet's gap isn't included.", "A stack has a gap if r²SCAN gives it over 0.3 eV at its one k-point. The others are averaged in, and the mean is unsound if they are the majority.", "By our own rule, a cell is partly crystallised if its cations' strongest Bragg peak is over half a perfect crystal's. Glassy ones have 0.15 to 0.4 of it, and some lie between.", "The hybrid's gaps of these glasses can miss those of real films by about 2 eV either way. Silica's is 9.9 eV against a measured 8.9 (Afanas'ev and Stesmans, 2000).", "The quick quench leaves defects in some films, such as molecules of water, or silicon with under four anions."], "this_stack": {"electron_barrier_ev": 1.766, "hole_barrier_ev": 3.086, "r2scan_gap_at_one_k_point_ev": 2.114}, "mean_of_all_stacks": {"electron_barrier_ev": 1.226, "hole_barrier_ev": 3.627, "percent_with_a_gap": 100.0}, "partly_crystallised": false, "strongest_bragg_peak_of_the_cations": 0.15, "closest_pair_across_without_hydrogen": {"atoms": "S–O", "angstrom": 2.94}, "hydrogens_on_no_anion": 0, "oxygens_with_two_or_more_hydrogens": 2, "quench_ps": 14.7, "structure_from_learned_potential": {"lattice_angstrom": [[11.0, 0.0, 0.0], [-5.5, 9.526, 0.0], [0.0, 0.0, 25.012]], "sites_fractional": [["Mo", 0.1732, 0.6725, 0.0475], ["S", 0.8381, 0.3392, 0.9852], ["S", 0.8412, 0.3401, 0.1095], ["Mo", 0.3404, 0.0054, 0.0482], ["S", 0.0062, 0.673, 0.9857], ["S", 0.0068, 0.6727, 0.1101], ["Mo", 0.1727, 0.1731, 0.047], ["S", 0.84, 0.8387, 0.9855], ["S", 0.8397, 0.8397, 0.11], ["Mo", 0.3403, 0.5067, 0.0469], ["S", 0.0058, 0.1721, 0.9845], ["S", 0.0066, 0.1755, 0.1084], ["Mo", 0.5074, 0.8393, 0.0477], ["S", 0.1738, 0.507, 0.9846], ["S", 0.1725, 0.5047, 0.1089], ["Mo", 0.5076, 0.3396, 0.0476], ["S", 0.1735, 0.0048, 0.9863], ["S", 0.1728, 0.0073, 0.1098], ["Mo", 0.6736, 0.6725, 0.0477], ["S", 0.3412, 0.3397, 0.985], ["S", 0.3398, 0.3404, 0.1088], ["Mo", 0.8395, 0.0057, 0.0474], ["S", 0.5086, 0.6738, 0.9854], ["S", 0.5061, 0.6721, 0.1095], ["Mo", 0.6737, 0.1722, 0.0481], ["S", 0.3412, 0.8391, 0.9856], ["S", 0.3407, 0.8394, 0.1098], ["Mo", 0.8402, 0.5063, 0.0477], ["S", 0.5071, 0.1707, 0.9865], ["S", 0.5068, 0.1731, 0.1104], ["Mo", 0.0058, 0.8386, 0.0481], ["S", 0.6741, 0.5064, 0.9854], ["S", 0.6739, 0.5065, 0.1099], ["Mo", 0.0062, 0.34, 0.0463], ["S", 0.673, 0.006, 0.9854], ["S", 0.6734, 0.0059, 0.1102], ["O", 0.5103, 0.2551, 0.8763], ["B", 0.8165, 0.6066, 0.8429], ["O", 0.1254, 0.3506, 0.5323], ["Ga", 0.9141, 0.7073, 0.6456], ["O", 0.5269, 0.6872, 0.2443], ["O", 0.8084, 0.4346, 0.4126], ["O", 0.1329, 0.6859, 0.8613], ["O", 0.5199, 0.5544, 0.4032], ["Ga", 0.279, 0.9748, 0.7327], ["O", 0.8261, 0.1369, 0.5599], ["O", 0.7879, 0.55, 0.6127], ["O", 0.0558, 0.658, 0.2526], ["B", 0.7927, 0.7481, 0.3229], ["Ga", 0.7706, 0.1275, 0.4854], ["B", 0.0318, 0.9512, 0.3437], ["O", 0.8776, 0.3164, 0.4772], ["Ga", 0.4239, 0.2199, 0.3636], ["Ga", 0.5271, 0.6119, 0.3276], ["O", 0.0229, 0.9517, 0.5182], ["O", 0.1779, 0.3429, 0.2821], ["O", 0.4204, 0.4368, 0.3016], ["O", 0.3253, 0.2778, 0.2317], ["O", 0.1857, 0.0653, 0.6945], ["O", 0.5262, 0.8964, 0.6012], ["O", 0.0917, 0.0202, 0.8649], ["B", 0.7811, 0.8952, 0.7991], ["Ga", 0.0993, 0.8421, 0.8443], ["Ga", 0.1534, 0.1941, 0.6534], ["O", 0.5657, 0.3223, 0.4427], ["O", 0.3901, 0.6585, 0.6682], ["O", 0.7295, 0.8954, 0.664], ["O", 0.3328, 0.8297, 0.7779], ["O", 0.0195, 0.5534, 0.4602], ["B", 0.6684, 0.3715, 0.4053], ["O", 0.587, 0.0649, 0.4935], ["O", 0.2852, 0.9333, 0.8711], ["B", 0.4402, 0.267, 0.25], ["B", 0.8248, 0.0299, 0.6741], ["O", 0.7024, 0.613, 0.3063], ["O", 0.0887, 0.5427, 0.3279], ["O", 0.8014, 0.7726, 0.5281], ["O", 0.1162, 0.891, 0.7716], ["O", 0.2881, 0.2605, 0.3846], ["O", 0.7597, 0.7107, 0.4213], ["O", 0.9202, 0.98, 0.7905], ["O", 0.3021, 0.3735, 0.6876], ["O", 0.4038, 0.1596, 0.2891], ["O", 0.6158, 0.3547, 0.3531], ["Ga", 0.3357, 0.7452, 0.7185], ["Ga", 0.217, 0.4784, 0.6703], ["O", 0.3107, 0.3256, 0.4986], ["Ga", 0.2431, 0.9302, 0.4129], ["O", 0.6507, 0.0313, 0.7699], ["O", 0.3508, 0.8613, 0.3221], ["B", 0.7107, 0.9231, 0.3025], ["B", 0.1882, 0.7416, 0.2336], ["B", 0.5165, 0.2528, 0.7502], ["Ga", 0.5337, 0.4042, 0.8419], ["O", 0.1532, 0.5712, 0.7152], ["O", 0.446, 0.1974, 0.5424], ["O", 0.3548, 0.9067, 0.6836], ["O", 0.7085, 0.8126, 0.3311], ["B", 0.4612, 0.8424, 0.3227], ["B", 0.8031, 0.4447, 0.5925], ["Ga", 0.4591, 0.4889, 0.7275], ["Ga", 0.7328, 0.1944, 0.7338], ["Ga", 0.0094, 0.9544, 0.7316], ["O", 0.5831, 0.6135, 0.4912], ["O", 0.2818, 0.0385, 0.473], ["O", 0.8652, 0.7703, 0.7087], ["Ga", 0.1463, 0.2976, 0.3532], ["O", 0.2395, 0.882, 0.2266], ["Ga", 0.5642, 0.7623, 0.6334], ["B", 0.2099, 0.2962, 0.5359], ["Ga", 0.3311, 0.7926, 0.8494], ["O", 0.9306, 0.8109, 0.3257], ["O", 0.8393, 0.0245, 0.4509], ["B", 0.9345, 0.0738, 0.4101], ["Ga", 0.7046, 0.4455, 0.2893], ["O", 0.6879, 0.3421, 0.5641], ["O", 0.8673, 0.4523, 0.2874], ["Ga", 0.3849, 0.9448, 0.612], ["B", 0.3049, 0.3578, 0.2707], ["O", 0.7797, 0.1314, 0.67], ["O", 0.3817, 0.6616, 0.8636], ["B", 0.9614, 0.0479, 0.2657], ["O", 0.7116, 0.9245, 0.8386], ["O", 0.1676, 0.9552, 0.3486], ["O", 0.545, 0.1375, 0.6141], ["O", 0.5938, 0.9364, 0.3051], ["O", 0.2714, 0.6815, 0.2219], ["B", 0.9273, 0.8657, 0.5559], ["O", 0.428, 0.0703, 0.394], ["B", 0.0449, 0.6039, 0.7055], ["O", 0.699, 0.7794, 0.7678], ["B", 0.6351, 0.9843, 0.8209], ["Ga", 0.3491, 0.41, 0.4346], ["O", 0.0462, 0.7841, 0.4414], ["O", 0.9129, 0.7373, 0.8569], ["Ga", 0.4448, 0.0868, 0.8476], ["O", 0.3964, 0.5736, 0.7761], ["B", 0.0044, 0.5511, 0.2904], ["O", 0.4216, 0.123, 0.7734], ["O", 0.4975, 0.3652, 0.7668], ["Ga", 0.2394, 0.6202, 0.3703], ["O", 0.39, 0.454, 0.8565], ["O", 0.0111, 0.0785, 0.2152], ["O", 0.2204, 0.7406, 0.4191], ["Ga", 0.481, 0.14, 0.4712], ["B", 0.3916, 0.5734, 0.83], ["O", 0.2335, 0.9164, 0.5788], ["O", 0.4272, 0.7091, 0.343], ["B", 0.5578, 0.2327, 0.5737], ["O", 0.9524, 0.8636, 0.6072], ["Ga", 0.2314, 0.0559, 0.5418], ["O", 0.5745, 0.3536, 0.2371], ["O", 0.6191, 0.6215, 0.6951], ["O", 0.0676, 0.6982, 0.6675], ["O", 0.9304, 0.5516, 0.7375], ["O", 0.2309, 0.4607, 0.3982], ["Ga", 0.9803, 0.3189, 0.575], ["B", 0.728, 0.7266, 0.7234], ["B", 0.6562, 0.6825, 0.5364], ["B", 0.8967, 0.429, 0.4507], ["O", 0.5356, 0.9828, 0.8555], ["O", 0.8442, 0.5004, 0.8257], ["O", 0.6205, 0.2712, 0.7185], ["B", 0.0847, 0.6846, 0.4416], ["O", 0.9874, 0.9804, 0.3985], ["O", 0.0486, 0.058, 0.3069], ["O", 0.5878, 0.6655, 0.5816], ["Ga", 0.2832, 0.9667, 0.2908], ["Ga", 0.6759, 0.0784, 0.6039], ["B", 0.6291, 0.6313, 0.4394], ["O", 0.8663, 0.3289, 0.7755], ["O", 0.0815, 0.3234, 0.638], ["B", 0.8799, 0.4574, 0.7796], ["O", 0.1974, 0.195, 0.5769], ["O", 0.9228, 0.4379, 0.597], ["O", 0.9615, 0.0718, 0.6859], ["O", 0.8219, 0.01, 0.2725], ["O", 0.9759, 0.1931, 0.3834], ["Ga", 0.9165, 0.8453, 0.4564], ["O", 0.6803, 0.5738, 0.8483], ["H", 0.4478, 0.6976, 0.2322], ["H", 0.1126, 0.1234, 0.2145], ["H", 0.2175, 0.5818, 0.2286], ["H", 0.5465, 0.6403, 0.2158], ["H", 0.0563, 0.0145, 0.9007], ["H", 0.0172, 0.0141, 0.8396], ["H", 0.3781, 0.4588, 0.8948], ["H", 0.0658, 0.5905, 0.8521]]}, "structure_after_r2scan": {"lattice_angstrom": [[11.0, 0.0, 0.0], [-5.5, 9.526, 0.0], [0.0, 0.0, 25.012]], "sites_fractional": [["Mo", 0.2546, 0.6841, 0.0468], ["S", 0.9201, 0.3498, 0.9844], ["S", 0.9213, 0.3504, 0.1095], ["Mo", 0.4212, 0.0172, 0.0466], ["S", 0.0876, 0.6838, 0.9841], ["S", 0.0878, 0.6845, 0.1089], ["Mo", 0.2549, 0.1843, 0.0459], ["S", 0.9202, 0.8502, 0.9842], ["S", 0.921, 0.8504, 0.1092], ["Mo", 0.4212, 0.5173, 0.0469], ["S", 0.0871, 0.1836, 0.9836], ["S", 0.0891, 0.1845, 0.108], ["Mo", 0.5875, 0.8504, 0.0467], ["S", 0.2537, 0.5163, 0.9846], ["S", 0.2538, 0.5165, 0.1091], ["Mo", 0.5887, 0.3503, 0.0466], ["S", 0.2544, 0.0172, 0.9841], ["S", 0.2545, 0.0185, 0.1088], ["Mo", 0.7544, 0.6832, 0.0466], ["S", 0.4226, 0.352, 0.9843], ["S", 0.4215, 0.35, 0.1087], ["Mo", 0.9206, 0.0169, 0.0467], ["S", 0.5875, 0.6836, 0.9841], ["S", 0.588, 0.6836, 0.1093], ["Mo", 0.7541, 0.1831, 0.0472], ["S", 0.421, 0.8501, 0.9842], ["S", 0.4209, 0.8506, 0.1093], ["Mo", 0.9209, 0.5169, 0.0468], ["S", 0.5891, 0.1835, 0.9845], ["S", 0.5872, 0.1834, 0.1095], ["Mo", 0.0876, 0.851, 0.0466], ["S", 0.7551, 0.5169, 0.9842], ["S", 0.7544, 0.5168, 0.1093], ["Mo", 0.0871, 0.3501, 0.0466], ["S", 0.7539, 0.017, 0.9843], ["S", 0.7542, 0.0164, 0.1095], ["O", 0.4679, 0.2206, 0.8799], ["B", 0.7936, 0.5836, 0.8443], ["O", 0.1073, 0.3521, 0.5329], ["Ga", 0.8961, 0.706, 0.6423], ["O", 0.5008, 0.6894, 0.2446], ["O", 0.7847, 0.4285, 0.4119], ["O", 0.1062, 0.6467, 0.8302], ["O", 0.4969, 0.5563, 0.4034], ["Ga", 0.2639, 0.9904, 0.7271], ["O", 0.8056, 0.1385, 0.5609], ["O", 0.7707, 0.5539, 0.6065], ["O", 0.0378, 0.6629, 0.2561], ["B", 0.7674, 0.7515, 0.3228], ["Ga", 0.7499, 0.1296, 0.4864], ["B", 0.0085, 0.9567, 0.3428], ["O", 0.8591, 0.318, 0.4781], ["Ga", 0.4, 0.2221, 0.3624], ["Ga", 0.5024, 0.6144, 0.3277], ["O", 0.0053, 0.9574, 0.5175], ["O", 0.1553, 0.3521, 0.2838], ["O", 0.3961, 0.4383, 0.3029], ["O", 0.2971, 0.2817, 0.2324], ["O", 0.1665, 0.0681, 0.6932], ["O", 0.5093, 0.899, 0.6013], ["O", 0.0892, 0.9997, 0.8613], ["B", 0.7656, 0.8758, 0.8015], ["Ga", 0.0817, 0.8167, 0.8359], ["Ga", 0.1319, 0.1963, 0.6539], ["O", 0.543, 0.3234, 0.4424], ["O", 0.3759, 0.6577, 0.6677], ["O", 0.7056, 0.8902, 0.6677], ["O", 0.3724, 0.831, 0.7788], ["O", 0.9926, 0.556, 0.4612], ["B", 0.6452, 0.3711, 0.4048], ["O", 0.5658, 0.0654, 0.4914], ["O", 0.2656, 0.8938, 0.8666], ["B", 0.4127, 0.271, 0.2497], ["B", 0.8037, 0.0248, 0.676], ["O", 0.6785, 0.6159, 0.3065], ["O", 0.0568, 0.5391, 0.3317], ["O", 0.7848, 0.776, 0.5265], ["O", 0.1048, 0.8811, 0.7655], ["O", 0.2642, 0.2611, 0.3852], ["O", 0.7377, 0.7124, 0.42], ["O", 0.9042, 0.9643, 0.7911], ["O", 0.2831, 0.3695, 0.6902], ["O", 0.3765, 0.1617, 0.2881], ["O", 0.5918, 0.3571, 0.3528], ["Ga", 0.3246, 0.752, 0.7163], ["Ga", 0.2038, 0.4794, 0.673], ["O", 0.2902, 0.3237, 0.4985], ["Ga", 0.2195, 0.9313, 0.4117], ["O", 0.6711, 0.0377, 0.7742], ["O", 0.3227, 0.8614, 0.3231], ["B", 0.6842, 0.9271, 0.3054], ["B", 0.1675, 0.7408, 0.2341], ["B", 0.5054, 0.2452, 0.755], ["Ga", 0.5126, 0.3809, 0.8493], ["O", 0.1428, 0.5817, 0.7136], ["O", 0.4259, 0.1967, 0.542], ["O", 0.337, 0.9101, 0.6832], ["O", 0.6805, 0.8129, 0.3318], ["B", 0.4336, 0.8431, 0.3244], ["B", 0.7848, 0.445, 0.5894], ["Ga", 0.441, 0.4748, 0.7325], ["Ga", 0.7311, 0.1961, 0.7381], ["Ga", 0.9879, 0.9454, 0.7299], ["O", 0.5649, 0.6128, 0.4913], ["O", 0.2606, 0.0355, 0.4731], ["O", 0.8459, 0.7639, 0.7059], ["Ga", 0.1235, 0.2992, 0.3542], ["O", 0.2221, 0.8814, 0.2261], ["Ga", 0.5463, 0.7636, 0.6327], ["B", 0.191, 0.2964, 0.5363], ["Ga", 0.303, 0.7534, 0.8426], ["O", 0.9057, 0.8185, 0.3236], ["O", 0.8189, 0.0256, 0.4521], ["B", 0.9126, 0.0766, 0.4107], ["Ga", 0.6788, 0.448, 0.2887], ["O", 0.6693, 0.3397, 0.562], ["O", 0.8418, 0.4556, 0.2864], ["Ga", 0.3677, 0.9473, 0.6108], ["B", 0.2802, 0.363, 0.2716], ["O", 0.7628, 0.129, 0.6713], ["O", 0.3535, 0.6342, 0.8696], ["B", 0.9364, 0.0606, 0.2678], ["O", 0.6971, 0.9048, 0.8412], ["O", 0.1429, 0.9578, 0.3476], ["O", 0.5265, 0.1397, 0.6142], ["O", 0.567, 0.9396, 0.3085], ["O", 0.2455, 0.6765, 0.2206], ["B", 0.9103, 0.8699, 0.5548], ["O", 0.4046, 0.0728, 0.3929], ["B", 0.0322, 0.6109, 0.7033], ["O", 0.685, 0.7544, 0.7724], ["B", 0.6381, 0.9843, 0.8248], ["Ga", 0.3268, 0.411, 0.4349], ["O", 0.0222, 0.7868, 0.4407], ["O", 0.8989, 0.7147, 0.8547], ["Ga", 0.426, 0.0593, 0.8484], ["O", 0.3741, 0.5481, 0.7827], ["B", 0.9792, 0.5524, 0.2923], ["O", 0.4048, 0.1118, 0.7742], ["O", 0.485, 0.3556, 0.7723], ["Ga", 0.2129, 0.619, 0.3712], ["O", 0.3706, 0.4321, 0.8639], ["O", 0.9815, 0.0991, 0.2172], ["O", 0.1954, 0.7414, 0.4193], ["Ga", 0.4594, 0.1406, 0.47], ["B", 0.3687, 0.5471, 0.8363], ["O", 0.2141, 0.9199, 0.5798], ["O", 0.3996, 0.7087, 0.3433], ["B", 0.539, 0.2324, 0.5726], ["O", 0.9332, 0.8659, 0.6062], ["Ga", 0.2113, 0.0573, 0.5414], ["O", 0.547, 0.3582, 0.237], ["O", 0.5996, 0.603, 0.698], ["O", 0.0511, 0.6987, 0.6631], ["O", 0.9211, 0.5636, 0.737], ["O", 0.2077, 0.4619, 0.3998], ["Ga", 0.9625, 0.3196, 0.5756], ["B", 0.7097, 0.7083, 0.7252], ["B", 0.6402, 0.6836, 0.536], ["B", 0.8739, 0.4284, 0.4509], ["O", 0.5495, 0.998, 0.8591], ["O", 0.8089, 0.4762, 0.8203], ["O", 0.6126, 0.2659, 0.7247], ["B", 0.0596, 0.6866, 0.4416], ["O", 0.9649, 0.9836, 0.3979], ["O", 0.028, 0.0671, 0.307], ["O", 0.5755, 0.6687, 0.582], ["Ga", 0.2584, 0.9679, 0.2898], ["Ga", 0.6591, 0.0818, 0.6069], ["B", 0.6079, 0.6318, 0.4389], ["O", 0.8813, 0.3428, 0.7679], ["O", 0.0652, 0.327, 0.6391], ["B", 0.8741, 0.4609, 0.776], ["O", 0.1786, 0.1964, 0.5775], ["O", 0.9036, 0.4379, 0.5961], ["O", 0.9415, 0.0667, 0.6864], ["O", 0.7971, 0.0182, 0.2774], ["O", 0.9533, 0.1967, 0.3849], ["Ga", 0.8935, 0.8486, 0.4557], ["O", 0.6616, 0.5487, 0.8606], ["H", 0.4193, 0.696, 0.2326], ["H", 0.083, 0.1446, 0.2152], ["H", 0.1896, 0.5759, 0.2258], ["H", 0.5278, 0.6517, 0.2148], ["H", 0.0655, 0.0002, 0.8986], ["H", 0.0123, 0.0008, 0.8399], ["H", 0.3617, 0.4407, 0.9022], ["H", 0.0482, 0.576, 0.8559]]}, "definitions": "The barrier for holes is the channel's valence edge less the insulator's, and that for electrons is the insulator's conduction edge less the channel's. By our own rule, the glass's valence edge passes over one filled level for every 20 anions, which in oxides usually puts it 0.2 to 0.7 eV under the highest, and with nitrogen can put it further. Its conduction edge passes over up to as many empty levels that are spread over fewer than ten atoms.", "run_times": ["r²SCAN and HSE06 on the channel in our DFT code, 2 runs (3 to 12 atoms): 8 to 30 s each on 16 vCPUs (AMD EPYC, Intel Xeon).", "melt, quench and vibrations of the glass with PET-MAD, 6 runs (125 atoms): 2,624 to 2,868 s each on 4 vCPUs (AMD EPYC).", "r²SCAN relaxation of the glass in our DFT code, 6 runs (125 atoms): 252 to 735 s each on 16 vCPUs (AMD EPYC).", "levels of the glass in our DFT code, once with HSE06 and twice with dielectric-dependent PBE0, 6 runs (125 atoms): 274 to 539 s each on 16 vCPUs (AMD EPYC, Intel Xeon).", "melt and quench of the film with PET-MAD, 16 runs (152 atoms): 1,190 to 2,886 s each on 4 vCPUs (AMD EPYC, Intel Xeon).", "relaxation of the sheet on the film with PET-MAD and D3, 16 runs (188 atoms): 301 to 707 s each on 4 vCPUs (AMD EPYC, Intel Xeon).", "r²SCAN+rVV10 relaxation of the stack in our DFT code, 16 runs (188 atoms): 65 to 284 s each on 16 vCPUs (AMD EPYC, Intel Xeon)."]}